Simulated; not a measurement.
{"formula": "Ca2NiRh", "space_group": "R3m", "property": "orbital make-up of the electronic states", "method": {"name": "r²SCAN+rVV10, with Löwdin's projections of the states", "program": "our DFT code", "known_error": "In our tests on 61 crystals, our DFT code and VASP agreed within 0.05 eV on a centre and 1 point on a share nine times in ten, but another choice of orbitals often changes a share by 10 to 60% of itself, and typically moves a centre by 0.1 eV, or by 0.3 for an early metal's d and 0.7 for a metal's p."}, "notes": ["Our DFT code projects the states on free atoms' orbitals, made orthogonal by Löwdin's method, and our own script averages over energy, so counts and shares are approximate.", "A shell's centre is the mean energy of the middle 80% of its filled states, over all its element's atoms, and its marks are the means around their 10% and 90% points. Its count includes its share of the bonds, so a formally empty shell has one too.", "Energies are from the Fermi level, and states are counted down to −12 eV. A shell may have gaps between its marks, so its centre is a mean and needn't be a level. Weight in a distant band can pull a mark far out, and the centre too.", "Densities of states are of both spins, and are converged to about 5%, except beside narrow peaks and in dips. Those at the Fermi level are averaged over about 0.1 eV, so beside a steep edge they take in its tail.", "The rest of the states lies in shells that aren't named, such as most elements' outer s, or in no orbital, as between the atoms. Most metals' empty p shells aren't projected on, so their neighbours' counts and shares take in part of that weight.", "The empty d shell of Ca is projected on for the shares, and not for the counts.", "The d shell of Ca is wide enough to take in part of the neighbours' states, so its weight at the Fermi level can be too high."], "caution": "The crystal's structure or ground state is in some doubt; see the notes after the results.", "structure": {"cell": {"a": 4.085, "c": 21.912}, "sites": [["Ca", "3a", 0, 0, 0], ["Ca", "3a", 0, 0, 0.1657], ["Ni", "3a", 0, 0, 0.4159], ["Rh", "3a", 0, 0, 0.7498]], "relaxed_in": "r²SCAN+rVV10", "starting_structure": "a calculated one from the Alexandria database"}, "values": {"filled_shells": {"Ni 3d": {"electrons_per_atom": 8.9, "centre_eV": -1.65, "lower_mark_eV": -3.1, "upper_mark_eV": -0.3}, "Rh 4d": {"electrons_per_atom": 8.8, "centre_eV": -2.22, "lower_mark_eV": -3.5, "upper_mark_eV": -0.4}}, "states_at_the_fermi_level_per_eV_per_atom": 0.95, "mean_states_per_eV_per_atom_in_ranges_from_the_fermi_level": {"−1.5 to 0 eV": 1.49, "−0.3 to 0 eV": 1.52, "0 to 0.3 eV": 0.51, "0 to 1.5 eV": 0.61}, "shares_at_the_fermi_level_percent": {"Ni 3d": 38, "Rh 4d": 30, "Ca 3d": 15, "the rest": 17}, "states_at_the_fermi_level_per_eV_per_atom_of_its_element": {"Ca 3d": 0.28, "Ni 3d": 1.46, "Rh 4d": 1.13}}, "ground_state": {"method": "r²SCAN+rVV10", "program": "our DFT code", "energy_above_hull_meV_per_atom": 85, "magnetic_order": "ferromagnetic", "kind_of_order_is_decided_in_this_method": false}, "notes_on_the_results": {"notes": ["Within 1.5 eV of the Fermi level the density of states, per eV and atom and averaged over about 0.1 eV, is highest (2.18) at −1.45 eV. It stays above half of that from −1.78 to −1.02 eV, which reaches beyond those 1.5 eV. Within 1.5 eV of the Fermi level it is lowest (0.34) at +0.65 eV.", "The remaining notes are on the crystal's structure and ground state.", "The magnetic order is undecided, since the lowest states are too close to rank with confidence. DFT often gives a metal weak moments that the real one lacks, so this one's may not be real."]}, "run_times": {"this_property": ["Our DFT code, r²SCAN+rVV10 single point with density of states, 2 runs (4 atoms, 10×10×10 k-mesh, 19×19×19 k-mesh for the density of states, spin-polarised): 73 to 79 s each on 16 vCPUs (AMD EPYC).", "Of these, the runs added for the analysis of the shells (methods run: r²SCAN+rVV10) used 19 vCPU-minutes.", "Of these, the runs added for the analysis of the Fermi level (methods run: r²SCAN+rVV10) used 21 vCPU-minutes.", "A calculation may also rest on runs that weren't added for it."]}}